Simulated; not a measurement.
{"formula": "Li2Au4AlSn", "space_group": "R-3m", "property": "electric field gradients and quadrupole couplings", "method": {"name": "r²SCAN", "program": "dft", "known_error": "In our tests on 74 crystals, 83 quadrupole couplings of various elements lay typically 10% from the measured ones, and within 25% four times in five, though small ones can be far off."}, "notes": ["Spin–orbit coupling is left out, which can move the gradients at and beside Au and Sn. In our tests it moved some heavy elements' by next to nothing, and Bi's in Bi₂Se₃ by over half."], "caution": "Some of these results are doubtful; see the notes after them.", "structure": {"cell": {"a": 4.51, "c": 22.724}, "sites": [["Li", "6c", 0, 0, 0.2484], ["Au", "6c", 0, 0, 0.1138], ["Au", "6c", 0, 0, 0.3666], ["Al", "3a", 0, 0, 0], ["Sn", "3b", 0, 0, 0.5]], "relaxed_in": "r²SCAN", "starting_structure": "a calculated one from the Alexandria database"}, "values": {"sites": null}, "ground_state": {"method": "r²SCAN", "program": "dft", "energy_above_hull_meV_per_atom": 1, "magnetic_order": "none"}, "notes_on_the_results": {"notes": ["The gradients are for atoms at rest. Vzz is the tensor's principal value of largest size, in 10²¹ V/m², and η its asymmetry. C_Q is the size of eQVzz/h, for ¹⁹⁷Au, which has spin 3/2 and Q = +547 mb (Stone, IAEA, INDC(NDS)-0833, 2021). A site's number counts its element's sites in the structure's order. None is given as a value, since a gradient at Au didn't settle.", "The gradient at Au1 didn't settle, since its Vzz of about +0.76 changes by 0.19 on a coarser mesh of k-points.", "At Au2, Vzz = +5.33 along c (towards a neighbouring Li) and η = 0, so ¹⁹⁷Au has C_Q = 70.5 MHz and its NQR line at 35.3 MHz.", "By Löwdin's projections, Au2's d orbitals hold 9.71 electrons, and dxy + dx²−y² − (dxz + dyz)/2 − dz² is −0.03, with z along the axis of Vzz. These counts move charge from anions to cations, so they compare only between sites with like neighbours, and to about 0.03 electron. A positive imbalance makes Vzz more positive, but uneven p orbitals, which aren't counted, often outweigh it.", "Vzz at other sites: Li +0.02, Al −0.74, Sn +4.67.", "At another element's site that isn't called unsure, a coarser mesh of k-points may change the gradient by up to a quarter, or by 0.04 × 10²¹ V/m² where it is small."]}, "run_times": {"this_property": ["r²SCAN single point with electric field gradients (8 atoms, 2,916 k-points, 800 eV cutoff): 16 s on 16 vCPUs (AMD EPYC).", "r²SCAN single point with electric field gradients (8 atoms, 1,372 k-points, 800 eV cutoff): 1.8 min on 4 vCPUs (Intel Xeon).", "r²SCAN single point (8 atoms, 864 k-points): 34 s on 4 vCPUs (Intel Xeon).", "Together these used 14 vCPU-minutes."]}}